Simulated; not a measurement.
{"formula": "Ba2Ti4O9F2", "space_group": "C2/m", "property": "doping limits", "method": {"name": "r²SCAN supercells of the charged native defects, at one k-point, corrected for their size, and set against HSE06's band edges", "program": "VASP 6.6.1, with our DFT code for the band edges and the permittivity, and pydefect 0.10.1 for the correction", "known_error": "Where two crystals' limits differed by 0.75 eV or more, the one with the lower value had reached the higher measured carrier density in 26 of 26 p-type pairs, mostly against three oxides, and 36 of 47 n-type ones, and in wide gaps the limits can be too hopeful by 0.7 eV or more."}, "notes": ["The limits are from vacancies of Ba, Ti, O and F; interstitial Ba, Ti, O and F; the antisites F on O, F on Ba, F on Ti, O on Ba, O on Ti, Ba on F, Ba on O, Ti on F, Ti on O, Ti on Ba and O on F. Of the sites of O, only three were calculated. Net charges are in brackets, with any spin. With its electrons paired, each is taken at its usual charges, or, if it has none, at growing charges of both signs, up to one that is too great for it, and beyond 4 only as far as its ions' full charges lead. Unpaired electrons are tried where one of those states has a level for them. A listed state needn't be the defect's stable one anywhere in the gap, and at a high charge may include carriers that the host traps beside it. The supercell has 85 atoms, and its images lie 10.4 Å apart. There, at one mean-value k-point, away from Γ, VASP relaxed 137 defect structures with PBEsol, and then, with r²SCAN, each defect's best at each charge that it held. A relaxation stops, often at its first step in the second functional, once it is predicted to gain under 4 meV more in the first or 8 meV in the second, and that gain is counted. One that runs out of steps may have up to 50 meV left. The size correction (after Kumagai and Oba) uses a static permittivity of 23 to 61 by axis.", "A limit is the Fermi level at which the first of these native defects costs nothing, and says nothing of whether a dopant dissolves or is shallow. The growth may be as rich in F as the element is at 0 K, and isn't limited by the hot gas.", "The remaining notes are on the crystal's structure and ground state.", "The gap in r²SCAN is typically 20 to 30% too narrow, by our tests."], "caution": "Some of these results are doubtful; see the notes after them.", "structure": {"cell": {"a": 14.779, "b": 3.906, "c": 10.372, "beta": 133.64}, "sites": [["Ba", "4i", 0.4267, 0, 0.1461], ["Ti", "4i", 0.1182, 0, 0.5467], ["Ti", "4i", 0.1665, 0, 0.2333], ["O", "2a", 0, 0, 0], ["O", "4i", 0.0618, 0, 0.6602], ["O", "4i", 0.1194, 0, 0.35], ["O", "4i", 0.3045, 0, 0.7565], ["O", "4i", 0.3536, 0, 0.4359], ["F", "4i", 0.2154, 0, 0.0759]], "relaxed_in": "r²SCAN", "starting_structure": "a guess, made by putting other elements into another crystal's structure, and relaxing or resizing it with learned potentials"}, "values": {"host_band_gap_eV": 4.11, "p_type_limit_above_valence_band_eV": 2.02, "n_type_limit_below_conduction_band_eV": -0.35, "growth_for_these_limits": "the best for each doping", "are_only_lower_bounds": true}, "ground_state": {"method": "r²SCAN", "program": "our DFT code", "energy_above_hull_meV_per_atom": 2, "magnetic_order": "none"}, "notes_on_the_results": {"notes": ["Aligned by the mean electrostatic potential, HSE06's valence-band top lies 0.70 eV below r²SCAN's, and its conduction-band bottom 0.52 eV above r²SCAN's, whose gap is 2.90 eV with the supercell's settings. HSE06 can make a gap this wide too narrow, and both limits too hopeful. In our tests the limits were up to 0.7 eV too hopeful in main-group oxides and nitrides, and the gaps fell shortest in salts, while those of titanates and a tantalate were about right. The chemical potentials are bounded by the crystal's competing phases, calculated in our DFT code with r²SCAN at 0 K, and by O₂ at 1000 K and 1 bar, with free energies from CODATA and the NIST-JANAF tables. Any lower form of its own formula is ignored. These energies put the crystal 2 meV per atom above its competing phases of other formulas, which is within the functional's error, so it is taken as level with them, which narrows the chemical potentials' range or fixes them.", "p-type limit: 2.02 eV, counted from the valence-band top into the gap. With the Fermi level there, F on O (+) costs nothing. This is with chemical potentials, counted from the elements at 0 K, of −6.24 eV for Ba, −7.79 eV for Ti, −1.10 eV for O and −3.15 eV for F, in equilibrium with O₂ gas at 1000 K and 1 bar, solid BaF₂ from the Materials Project, solid Ba₂Ti₉O₂₀ from the Materials Project and solid Ba₄Ti₁₃O₃₀ from the Materials Project.", "In that growth, with the Fermi level at the valence-band top, the formation energies, in the order in which the donors would pin it, are −2.02 eV for F on O (+), −6.96 eV for interstitial Ti (4+), −1.52 eV for the F vacancy (+), −2.78 eV for the O vacancy (2+), −8.20 eV for Ti on O (6+), −5.54 eV for Ti on F (5+), −5.38 eV for Ti on O (5+, spin 1/2), −1.99 eV for Ti on Ba (2+), −2.69 eV for Ti on F (4+, spin 1/2), −2.16 eV for Ti on O (4+), −1.86 eV for Ba on O (4+), −0.92 eV for Ba on F (3+), −0.40 eV for interstitial F (2+, spin 1/2), 0.91 eV for Ti on F (3+), 1.99 eV for interstitial Ba (3+, spin 1/2), 2.21 eV for Ti on O (3+, spin 1/2), 0.91 eV for interstitial F (+), 0.92 eV for Ti on Ba (+, spin 1/2), 3.73 eV for Ba on O (3+, spin 1/2), 2.85 eV for O on Ba (2+), 3.31 eV for interstitial Ba (2+), 5.58 eV for Ti on O (2+), 3.49 eV for O on Ba (+, spin 1/2), 8.23 eV for Ba on O (2+) and 7.01 eV for O on Ti (+, spin 1/2). F on O (+) has 2 Ti at 1.96 to 2.21 Å and 2 Ba at 2.86 Å, where O had 2 Ti at 1.76 to 2.05 Å and 2 Ba at 2.84 Å.", "n-type limit: −0.35 eV, counted from the conduction-band bottom into the gap, and so inside the band. Only with the Fermi level there would the Ba vacancy (2−) cost nothing. In a gap this wide, the error in that edge leaves it open whether n-type doping is hindered. This is with chemical potentials, counted from the elements at 0 K, of −3.55 eV for Ba, −2.41 eV for Ti, −3.79 eV for O and −4.50 eV for F, in equilibrium with solid BaF₂ from the Materials Project, solid Ba₂Ti₉O₂₀ from the Materials Project, solid Ba₄Ti₁₃O₃₀ from the Materials Project and solid Ba₃Ti₂₀O₄₀ from the Materials Project.", "In that growth, with the Fermi level at the conduction-band bottom, the formation energies, in the order in which the acceptors would pin it, are 0.70 eV for the Ba vacancy (2−), 1.60 eV for the Ti vacancy (4−), 0.43 eV for O on F (−), 1.46 eV for interstitial O (2−), 2.97 eV for O on Ba (4−), 2.51 eV for F on Ba (3−), 4.23 eV for F on Ti (5−), 1.45 eV for interstitial F (−), 6.31 eV for F on Ti (4−, spin 1/2), 4.98 eV for O on Ba (3−, spin 1/2), 5.10 eV for the Ti vacancy (3−, spin 1/2), 7.27 eV for O on Ti (4−), 7.63 eV for F on Ti (3−), 8.20 eV for O on Ti (3−, spin 1/2), 5.89 eV for O on Ba (2−), 3.37 eV for interstitial O (−, spin 1/2), 10.16 eV for O on Ti (2−), 11.67 eV for F on Ti (2−, spin 1/2), 7.49 eV for F on Ba (−), 7.93 eV for O on Ba (−, spin 1/2), 12.07 eV for O on Ti (−, spin 1/2) and 14.64 eV for F on Ti (−, spin 1). Around the Ba vacancy (2−), its 3 nearest F (at first 2.62 to 2.67 Å away) move about 0.05 Å outwards, and its 8 nearest O (at first 2.72 to 3.15 Å away) move about 0.05 Å outwards.", "F on Ba (+), F on Ti (+), O on Ba (4+), O on Ba (3+) and O on Ti (2+) are left out, since each doesn't hold that charge here, and takes electrons from the valence band or from distant atoms. Ba on F (+), Ti on F (+), the F vacancy (−), O on Ti (6−), O on Ti (5−), Ba on F (−), Ba on O (2−), Ba on O (−), Ti on F (−), Ti on O (2−) and Ti on O (−) are left out, since each doesn't hold that charge here, and gives electrons to the conduction band or to distant atoms. Whether a defect holds a charge was tested only in PBEsol or r²SCAN, so a state that is left out might be held with the Fermi level between r²SCAN's band edge and HSE06's. The n-type limit lies beyond r²SCAN's own band edge, so such a state could pin the Fermi level sooner. One of the runs for each of Ti on O (4+), Ti on O (6+) and F on Ba (3−) gave no usable energy, so a cheaper form may have been missed. A hole or an electron in a wide orbital that is made of a band's own states is taken to move with that band's edge from r²SCAN to HSE06. The formation energies above include that change, which is 0.70 eV for O on Ti (+, spin 1/2), 1.03 eV for Ba on O (2+), 0.70 eV for the Ti vacancy (3−, spin 1/2), 0.70 eV for F on Ti (−, spin 1) and 0.70 eV for F on Ti (2−, spin 1/2).", "A self-trapped electron in the perfect crystal, which isn't counted here, costs nothing with the Fermi level 0.30 eV below the conduction-band bottom, so by this method it pins the Fermi level there first."]}, "run_times": {"this_property": ["Our DFT code, r²SCAN single point (17 atoms, 48 k-points): 12 s on 4 vCPUs (Intel Xeon).", "Our DFT code, HSE06 single point with band energies (17 atoms, 60 k-points, bands at 6 k-points): 3.1 min on 16 vCPUs (Intel Xeon).", "Our DFT code, r²SCAN single point with band energies (17 atoms, 81 k-points, bands at 4 k-points): 19 s on 4 vCPUs (AMD EPYC).", "Our DFT code, r²SCAN DFPT Γ-point phonons, permittivity and Born charges with their ground state (17 atoms, 48 k-points, further k-points of its own for the field's response): 38 s on 16 vCPUs (Intel Xeon).", "pydefect, finite-size charge corrections, 183 runs: 2 to 4 s each on 4 vCPUs, summing to 8.2 min.", "Its runs, timed or not, include those on the perfect crystal, and any on an element, but not those behind its hull of competing phases."]}}